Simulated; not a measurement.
{"formula": "Li2V2F7", "space_group": "P-1", "property": "magnetic ground state among collinear orders", "method": {"name": "r²SCAN+U (U = 1 eV on V)", "program": "dft", "known_error": "On oxides and halides with a U in our tests, it told rightly whether a magnet has a net moment or is an antiferromagnet in 158 of 184, missed measured ordered moments by 0.3 μB on average, and gave an order to 10 of 11 that really have none. Its competing phases and elements may have used any of our builds. Put on one zero, their energies agreed within 0.13 meV per atom in nine of ten, but about one magnetic run in fifty ended in another state."}, "notes": ["The moments are spins alone, and a site's is that within a sphere whose radius is about 0.4 of its atom's shortest bond.", "A label such as V1 counts that element's sites, in the structure's order.", "In our tests on five chlorides and bromides, the gap in r²SCAN with a U was up to 1.5 eV too narrow. We have tested no fluoride, whose gap may be several eV too narrow."], "caution": "Some of these results are doubtful; see the notes after them.", "structure": {"cell": {"a": 5.291, "b": 6.726, "c": 8.395, "alpha": 71.53, "beta": 76.06, "gamma": 84.45}, "sites": [["Li", "2i", 0.129, 0.0267, 0.25], ["Li", "2i", 0.3332, 0.7613, 0.9016], ["V", "2i", 0.1828, 0.4892, 0.3295], ["V", "2i", 0.2909, 0.283, 0.8156], ["F", "2i", 0.0641, 0.2185, 0.3648], ["F", "2i", 0.0879, 0.6194, 0.102], ["F", "2i", 0.1685, 0.0146, 0.8201], ["F", "2i", 0.1984, 0.4089, 0.5804], ["F", "2i", 0.3287, 0.7717, 0.2922], ["F", "2i", 0.362, 0.1844, 0.0452], ["F", "2i", 0.4403, 0.5654, 0.7789]], "relaxed_in": "r²SCAN+U (U = 1 eV on V)", "starting_structure": "a calculated one from the Materials Project"}, "values": {"magnetic_order": "antiferromagnetic", "kind_of_order_is_decided_in_this_method": false, "net_moment_μB_per_formula_unit": 0.0, "site_moments_μB": {"V1": [1.82, -1.82], "V2": [1.88, -1.88]}, "list_of_orders": [{"order": "parallel spins", "energy_meV_per_magnetic_atom": 0}, {"order": "spins opposed in none of the V1–V2 pairs at 3.11 Å, none of the V1–V1 pairs at 3.12 Å, none of the V1–V2 pairs at 4.06 Å, none of the V2–V2 pairs at 4.80 Å and all of the V1–V2 pairs at 4.80 Å", "energy_meV_per_magnetic_atom": 0.4}, {"order": "spins opposed in none of the V1–V2 pairs at 3.11 Å, none of the V1–V1 pairs at 3.12 Å, none of the V1–V2 pairs at 4.06 Å, all of the V2–V2 pairs at 4.80 Å and none of the V1–V2 pairs at 4.80 Å", "energy_meV_per_magnetic_atom": 0.4}, {"order": "the ground state's order (spins opposed in all of the V1–V2 pairs at 3.11 Å, all of the V1–V1 pairs at 3.12 Å, none of the V1–V2 pairs at 4.06 Å, all of the V2–V2 pairs at 4.80 Å and none of the V1–V2 pairs at 4.80 Å)", "energy_meV_per_magnetic_atom": 5.5}, {"order": "spins opposed in none of the V1–V2 pairs at 3.11 Å, all of the V1–V1 pairs at 3.12 Å, all of the V1–V2 pairs at 4.06 Å, none of the V2–V2 pairs at 4.80 Å and none of the V1–V2 pairs at 4.80 Å", "energy_meV_per_magnetic_atom": 6.8}]}, "ground_state": {"method": "r²SCAN+U", "program": "dft", "energy_above_hull_meV_per_atom": 72}, "notes_on_the_results": {"notes": ["By their coarse meshes of k-points, the list's energies can be several meV off.", "The magnetic order is undecided, since the lowest states are too close to rank with confidence. One of them has a net moment of 5.0 μB per formula unit, and the values are for another. Spins are opposed in all of the V1–V1 pairs at 3.08 Å and in all of the V1–V2 pairs at 3.10 Å. The spins form alternating (100) layers, 2.4 to 2.7 Å apart. The pairs that F bridges at over 140° are V–F–V at 4.04 Å (166°), all parallel.", "This is the lowest state found from 36 collinear starts. The list's distances and energies, per V, are from rougher runs with fewer k-points, on the structure relaxed from parallel spins. With the two compared states relaxed and with the full k-points, this state lies 0.5 meV per V below parallel spins. The list leaves out further states, from +0.8 up.", "The electrons with a U may settle in several states, and this is the lowest that a search found in this cell."]}}